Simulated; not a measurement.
{"formula": "Sc4ZrRu", "space_group": "P4/mmm", "property": "relaxed structure and formation energy", "method": {"name": "r²SCAN", "program": "dft", "known_error": "On alloys and other crystals with few anions or none in our tests, it missed measured formation enthalpies by 0.05 eV per atom and volumes by 1.5% on average. Its competing phases and elements may have used any of our builds. Put on one zero, their energies agreed within 0.13 meV per atom in nine of ten, but about one magnetic run in fifty ended in another state."}, "notes": ["A learned potential took the relaxation's first steps, and DFT finished it. No distortion of lower symmetry was looked for, except any that an order of spins or orbitals brings, so the crystal may be unstable against one.", "The hull is built from a list of measured and predicted phases of these elements, in the same method. Most of those were relaxed by a learned potential and then loosely by DFT, which in a few left the potential's cell as it was.", "In our tests the cohesive energies of 22 transition metals missed by 0.4 eV per atom on average, and a compound carries its elements' errors in proportion.", "The states at the Fermi level are averaged over about 0.1 eV.", "A label such as Sc1 counts that element's sites, in the structure's order.", "The formation energy is relative to hcp Sc (ferromagnetic in r²SCAN, unlike the real metal; the moments lower that metal by about 40 meV per Sc atom), ω-Zr (lower in r²SCAN than its usual form) and hcp Ru.", "Our list of phases has no other structure of this formula, so none was compared."], "structure": {"cell": {"a": 3.244, "c": 12.6}, "sites": [["Sc", "2g", 0, 0, 0.3799], ["Sc", "2h", 0.5, 0.5, 0.1739], ["Zr", "1a", 0, 0, 0], ["Ru", "1d", 0.5, 0.5, 0.5]], "relaxed_in": "r²SCAN", "before_relaxation": {"source": "a calculated one from the Alexandria database", "space_group": "P4/mmm", "cell": {"a": 3.244, "c": 12.505}, "sites": [["Sc", "2g", 0, 0, 0.3779], ["Sc", "2h", 0.5, 0.5, 0.1735], ["Zr", "1a", 0, 0, 0], ["Ru", "1d", 0.5, 0.5, 0.5]]}}, "values": {"formation_energy_eV_per_atom": -0.22, "energy_above_hull_meV_per_atom": 41, "cohesive_energy_eV_per_atom": 4.9, "band_gap_eV": 0.0, "states_at_fermi_level_per_eV_per_atom": 0.91, "unenhanced_sommerfeld_coefficient_mJ_per_K2_per_mol_of_atoms": 2.14, "density_g_per_cm3": 4.66, "volume_Å3_per_atom": 22.1, "magnetic_order": "none", "dimensions_of_bonding": 3, "is_polar": false, "nearest_neighbours_Å": {"Sc–Ru": 2.75, "Sc–Zr": 3.17}, "neighbours": {"Sc1": "4 Ru at 2.75 Å and 9 Sc (1 at 3.03, 4 at 3.24 and 4 at 3.46 Å)", "Sc2": "4 Zr at 3.17 Å and 8 Sc (4 at 3.24 and 4 at 3.46 Å) [cuboctahedron]", "Zr": "8 Sc at 3.17 Å and 4 Zr at 3.24 Å [cuboctahedron]", "Ru": "8 Sc at 2.75 Å [cube]"}, "shortest_distances_of_other_pairs_Å": {"Ru–Ru": 3.24}, "lowest_mixture_of_other_formulas": [{"formula": "Sc11Ru4", "space_group": "Fm-3m", "share_of_atoms": 0.625, "formation_energy_eV_per_atom": -0.411, "structure_is_from": "the Materials Project"}, {"formula": "ScZr8", "space_group": "P6/mmm", "share_of_atoms": 0.188, "formation_energy_eV_per_atom": -0.02, "structure_is_by_analogy": true}, {"formula": "Sc", "share_of_atoms": 0.188}], "energy_above_that_mixture_meV_per_atom": 41}, "notes_on_the_results": {"notes": ["No lower state came from starting with parallel or opposed spins."]}, "run_times": {"relaxation_and_ground_state": ["The learned potential PET-MAD, first guess at the structure, which DFT may not use (6 atoms): 12 s on 4 vCPUs (AMD EPYC).", "r²SCAN single point, 20 runs: from 9 s (6 atoms, 256 k-points, light settings) to 34 s (12 atoms, 128 k-points, spin-polarised, light settings) on 4 vCPUs (AMD EPYC), summing to 5.6 min.", "r²SCAN relaxation (6 atoms, 256 k-points, 5 steps): 23 s on 4 vCPUs (AMD EPYC).", "r²SCAN single point with band energies (6 atoms, 324 k-points, bands at 175 k-points): 13 s on 4 vCPUs (AMD EPYC).", "Together these used 26 vCPU-minutes."]}}